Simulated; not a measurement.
{"formula": "C20H26O16Zn2", "space_group": "P-1", "property": "Seebeck coefficient against doping and temperature", "of": {"carriers": "holes"}, "method": {"name": "Boltzmann equation at a constant relaxation time, on HSE06's bands with spin–orbit coupling, as our own script fitted them to its levels and r²SCAN's", "program": "The DFT code and BoltzTraP2 26.3.1", "known_error": "In our only tests with gaps over 1 eV in r²SCAN, on three oxides and TiCoSb, whose gaps reach 2.2 eV, it fell short of all 14 measured coefficients, typically by a third. Our checks add no k-points between the lines that a note describes, so a value can occasionally be off by several times what they show, above all where many bands cross near an edge, as in a supercell."}, "notes": ["Each mass is that of one parabolic band with as many holes and the same conductivity or Seebeck coefficient.", "While one sign of carrier conducts, the coefficient depends on how the relaxation time changes with energy, and not on its length. The second set of values has scattering in proportion to the density of states, which in doped crystals missed measurements by more, nearly always falling short, and sometimes had the wrong sign.", "The highest power factor is sought among the dopings of 10¹⁷ to 10²¹ per cm³ that give the coefficient the carriers' own sign, and leave the Fermi level within 0.5 eV of the gap.", "Doping only moves the Fermi level in the static crystal's bands, which is crude at 10²¹ per cm³. Phonon drag and polarons are left out, and whether the crystal can be so doped or so heated isn't calculated.", "The remaining notes are on the crystal's structure and ground state.", "The gap in r²SCAN+rVV10 is typically 20 to 30% too narrow, by our tests."], "caution": "Some of these results are doubtful; see the notes after them.", "values": {"net_doping_per_cm3": [1e+18, 1e+19, 1e+20, 1e+21], "seebeck_coefficient_microvolt_per_K": {"300 K": [688, 489, 290, 87], "600 K": [716, 517, 318, 102], "900 K": [723, 524, 324, 107]}, "seebeck_coefficient_with_scattering_by_density_of_states_microvolt_per_K": {"300 K": [708, 510, 313, 117], "600 K": [737, 538, 338, 119], "900 K": [736, 537, 337, 117]}, "seebeck_coefficient_by_axis_microvolt_per_K": {"best conducting": {"300 K": [694, 495, 296, 91], "600 K": [720, 521, 321, 105], "900 K": [725, 526, 326, 109]}, "second": {"300 K": [652, 453, 253, 40], "600 K": [682, 483, 283, 71], "900 K": [697, 498, 298, 85]}, "third": {"300 K": [null, null, null, null], "600 K": [null, null, null, null], "900 K": [null, null, null, null]}}, "conductivity_over_relaxation_time_1e18_per_ohm_m_s": {"300 K": [0.0055, 0.055, 0.55, 4.9], "600 K": [0.0047, 0.047, 0.47, 4.2], "900 K": [0.004, 0.04, 0.39, 3.4]}, "conductivity_over_relaxation_time_by_axis_1e18_per_ohm_m_s": {"best conducting": {"300 K": [0.015, 0.15, 1.4, 14], "600 K": [0.013, 0.13, 1.3, 12], "900 K": [0.011, 0.11, 1.1, 9.5]}, "second": {"300 K": [0.0019, 0.019, 0.18, 1.1], "600 K": [0.0012, 0.012, 0.12, 0.81], "900 K": [0.00088, 0.0088, 0.085, 0.63]}, "third": {"300 K": [null, null, null, null], "600 K": [null, null, null, null], "900 K": [null, null, null, null]}}, "fermi_level_below_the_valence_band_top_eV": {"300 K": [-0.16, -0.1, -0.03, 0.06], "600 K": [-0.35, -0.23, -0.11, 0.05], "900 K": [-0.55, -0.37, -0.19, 0.03]}, "conductivity_mass_in_electron_masses": {"300 K": [5.1, 5.1, 5.2, 5.7], "600 K": [6.0, 6.0, 6.0, 6.8], "900 K": [7.0, 7.1, 7.1, 8.3]}, "seebeck_mass_in_electron_masses": {"300 K": [4.5, 4.5, 4.4, 3.1], "600 K": [2.8, 2.8, 2.7, 1.8], "900 K": [2.0, 2.0, 1.9, 1.3]}, "highest_power_factor_over_relaxation_time_1e10_W_per_m_K2_s": {"300 K": 6.1, "600 K": 6.8, "900 K": 6.0}, "doping_at_that_power_factor_per_cm3": {"300 K": 3e+20, "600 K": 4e+20, "900 K": 4e+20}, "seebeck_coefficient_at_that_power_factor_microvolt_per_K": {"300 K": 184, "600 K": 194, "900 K": 200}, "gap_of_these_bands_eV": 3.69}, "structure": {"cell": {"a": 7.463, "b": 8.517, "c": 9.755, "alpha": 68.81, "beta": 77.68, "gamma": 85.86}, "sites": [["Zn", "2i", 0.0336, 0.1458, 0.1134], ["H", "2i", 0.1035, 0.1258, 0.5595], ["H", "2i", 0.1724, 0.5813, 0.9759], ["H", "2i", 0.2554, 0.5138, 0.6967], ["H", "2i", 0.2828, 0.6057, 0.2282], ["H", "2i", 0.3162, 0.8908, 0.0787], ["H", "2i", 0.2473, 0.8074, 0.5998], ["H", "2i", 0.2969, 0.7385, 0.899], ["H", "2i", 0.2783, 0.887, 0.2434], ["H", "2i", 0.3724, 0.0609, 0.3874], ["H", "2i", 0.4144, 0.0375, 0.6422], ["H", "2i", 0.4362, 0.3056, 0.0259], ["H", "2i", 0.4383, 0.1138, 0.0851], ["H", "2i", 0.466, 0.7094, 0.5866], ["C", "2i", 0.1485, 0.1933, 0.802], ["C", "2i", 0.1599, 0.3063, 0.2595], ["C", "2i", 0.153, 0.2523, 0.5312], ["C", "2i", 0.1825, 0.3083, 0.6419], ["C", "2i", 0.1878, 0.3617, 0.382], ["C", "2i", 0.2413, 0.473, 0.6065], ["C", "2i", 0.2525, 0.5238, 0.3449], ["C", "2i", 0.2772, 0.5801, 0.4571], ["C", "2i", 0.3756, 0.8007, 0.5233], ["C", "2i", 0.4684, 0.9704, 0.4439], ["O", "2i", 0.0816, 0.164, 0.2984], ["O", "2i", 0.1283, 0.2613, 0.8999], ["O", "2i", 0.146, 0.0364, 0.8315], ["O", "2i", 0.1881, 0.6874, 0.8901], ["O", "2i", 0.2151, 0.3968, 0.1248], ["O", "2i", 0.2669, 0.9579, 0.141], ["O", "2i", 0.3362, 0.7421, 0.411], ["O", "2i", 0.479, 0.7884, 0.9644]], "relaxed_in": "r²SCAN+rVV10", "starting_structure": "a measured one from the Crystallography Open Database"}, "ground_state": {"method": "r²SCAN+rVV10", "program": "dft", "energy_above_hull_meV_per_atom": 138, "magnetic_order": "none"}, "notes_on_the_results": {"notes": ["The holes are so heavy that they may hop rather than move in bands, which the calculation assumes.", "The bands are r²SCAN's, corrected by a fit to HSE06's own levels at 36 k-points. Near the edges the fit misses a point that is left out of it by about 3 meV, on average.", "The bands have a gap of 3.69 eV.", "Within 0.3 eV of their top, the valence bands have maxima at the zone-boundary point k = (0.5, 0, 0.5) (one valley). Here k is in the reciprocal axes of the conventional cell. Valleys with a barrier of under 15 meV between them count as one. Where two bands cross, the interpolation can make the crossing look like a valley.", "The sums count the calculated bands' states within 1.2 eV of the band edges, with BoltzTraP2's limit on the Fermi function's argument (fd._FD_XMAX) set to 60. For the second set, our script finds the mean squared velocity at each energy in bins of 0.005 meV, on up to eight randomly shifted k-meshes.", "BoltzTraP2 interpolated the bands from 475 k-points that symmetry leaves distinct, and misses further points near the edges by about 1 meV. The crystal's lattice planes lie up to 8.9 Å apart, so each k-point near a band edge was put on a line of 16 across the zone, at right angles to those planes. As a check, the sums were repeated with lines of half as many, and with a Fourier series that is smoother from one line to the next, each time with other random shifts. That changes the given tables of Seebeck coefficients and conductivities by 1% or less, with a coefficient's size taken as at least 86 μV/K and at most 500. The values along an axis are null wherever it conducts under 2% as well as the best, since the fit's errors of a few meV can exceed the bands' own dispersion along it.", "The values without an axis are for grains of all orientations side by side. In so low a symmetry the axes are the conductivity's principal ones, which are found anew at each doping and temperature. It can conduct under 5% as well along the third as it does at best, so the coefficient there is of little use."]}, "run_times": {"this_property": ["r²SCAN single point, 2 runs (64 atoms): 10 s (18 k-points) and 31 s (80 k-points) on 16 vCPUs (AMD EPYC).", "r²SCAN single point with band energies, 2 runs (64 atoms, 18 k-points): 24 s (bands at 69 k-points) and 26 s (bands at 94 k-points) on 16 vCPUs (AMD EPYC).", "r²SCAN+SOC single point with band energies, 4 runs (64 atoms, 18 k-points): from 20 s (bands at 28 k-points) to 1.9 min (bands at 36 k-points) on 16 vCPUs, summing to 4.4 min.", "Gaussian-process model of a hybrid's correction to the bands, 3 runs: 1 to 2 s each on 4 vCPUs (AMD EPYC), summing to 4 s.", "HSE06+SOC single point with band energies, 5 runs (64 atoms, 8 k-points, bands at 6 k-points, light settings): 2.0 to 3.0 min each on 32 vCPUs (Intel Xeon), summing to 14 min.", "r²SCAN+SOC single point with band energies, 6 runs (64 atoms, 18 k-points): from 2.3 min to 10 min (both of those: bands at 69 k-points) on 16 vCPUs (Intel Xeon), summing to 28 min.", "BoltzTraP2, band interpolation and Boltzmann transport, 3 runs (64 atoms, 8 bands): from 9 s (239 irreducible k-points) to 11 s (475 irreducible k-points) on 4 vCPUs (AMD EPYC), summing to 29 s.", "BoltzTraP2, band interpolation and search for valleys (64 atoms, 8 bands, 70 irreducible k-points): 2 s on 4 vCPUs (AMD EPYC).", "Together these used 17 vCPU-hours."]}}